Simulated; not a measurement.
{"formula": "TlSrPuBr6", "space_group": "P-31c", "property": "electric field gradients and quadrupole couplings", "method": {"name": "r²SCAN+U (U = 1 eV on Pu)", "program": "dft", "known_error": "In our tests on 74 crystals, none a known magnet or with a U, 83 quadrupole couplings lay typically 10% from the measured ones, but small ones can be far off, and in four salts with nearly degenerate d orbitals Fe's Mössbauer splittings were mostly 1.6 to 3 times too large."}, "notes": ["The gradients are for atoms at rest. Vzz is the tensor's principal value of largest size. A coupling is the size of eQVzz/h, for the isotope's tabulated quadrupole moment Q (Stone, IAEA, INDC(NDS)-0833, 2021).", "Spin–orbit coupling is left out, which can move the gradients at and beside Tl and Pu. In our tests it moved some heavy elements' by next to nothing, and Bi's in Bi₂Se₃ by over half.", "We haven't compared a gradient at Tl with measurement, so the known error doesn't cover it.", "The remaining notes are on the crystal's structure and ground state.", "With spin–orbit coupling a gap in r²SCAN+U is usually too narrow, so it needn't be nearer the real one than the gap without.", "r²SCAN+U can choose the wrong magnetic order, or give one to a crystal that really has none."], "caution": "The crystal's structure or ground state is in some doubt; see the notes after the results.", "structure": {"cell": {"a": 7.758, "c": 13.765}, "sites": [["Tl", "2b", 0, 0, 0], ["Sr", "2c", "1/3", "2/3", 0.25], ["Pu", "2d", "2/3", "1/3", 0.25], ["Br", "12i", 0.0157, 0.371, 0.6308]], "relaxed_in": "r²SCAN+U (U = 1 eV on Pu)", "starting_structure": "a calculated one from the Alexandria database"}, "values": {"sites": {"Tl": {"Vzz_1e21_V_per_m2": 1.16, "asymmetry": 0.53}, "Sr": {"Vzz_1e21_V_per_m2": 1.55, "asymmetry": 0.1, "isotope": "87Sr", "quadrupole_coupling_size_MHz": 11.4, "highest_NQR_line_MHz": 1.9}, "Pu": {"Vzz_1e21_V_per_m2": null}, "Br": {"Vzz_1e21_V_per_m2": -8.8, "asymmetry": 0.77, "isotope": "79Br", "quadrupole_coupling_size_MHz": 65.7, "highest_NQR_line_MHz": 35.9}}}, "ground_state": {"method": "r²SCAN+U", "program": "dft", "energy_above_hull_meV_per_atom": 29, "magnetic_order": "ferromagnetic", "kind_of_order_is_decided_in_this_method": false}, "notes_on_the_results": {"notes": ["In 10²¹ V/m², Vzz comes out as +7.14 (asymmetry 0.22) at Pu. That isn't given as a value, since the f shell may be partly filled, and this calculation can't be relied on for which of its orbitals are filled.", "By Löwdin's projections, Br's p orbital along the axis of Vzz holds 1.85 electrons, and the two across it 1.76 each on average. These counts move charge from anions to cations, so they compare only between sites with like neighbours, and to about 0.03 electron. In our tests an imbalance of under 0.2 electron followed the gradient poorly.", "The gradients are those of the magnetic state, whose order, uneven filling of the orbitals or slight distortion can give a site a gradient or an asymmetry that the structure's symmetry forbids. Where it makes a site's atoms differ, the largest is given. Vzz runs from −8.80 to −7.72 at Br. An NQR line leaves out the hyperfine field of that order, which would split it.", "The remaining notes are on the crystal's structure and ground state.", "The ground state's moments on plutonium are the spins alone, without the orbital moments that spin–orbit coupling brings. The real moments on plutonium, and their order, may be quite different, or they may vanish.", "The magnetic order is undecided, since the lowest states are too close to rank with confidence. The spins lie 7.7 Å or more apart and hardly couple, so they would be paramagnetic at all but the lowest temperatures.", "An order of the f orbitals strains the crystal by up to 0.3% and shifts atoms by up to 0.02 Å, which is averaged out in the structure that is given.", "The electrons with a U may settle in several states, and this is the lowest that a search found in this cell."]}, "run_times": {"this_property": ["r²SCAN+U single point with electric field gradients (18 atoms, 60 k-points, spin-polarised): 81 s on 16 vCPUs (Intel Xeon).", "r²SCAN+U single point (18 atoms, 60 k-points, spin-polarised): 2.8 min on 16 vCPUs (Intel Xeon).", "Together these used 67 vCPU-minutes."]}}